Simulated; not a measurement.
{"formula": "C20H12FeN8Pt", "space_group": "P-1", "property": "Seebeck coefficient against doping and temperature", "of": {"carriers": "holes"}, "method": {"name": "Boltzmann equation at a constant relaxation time, on HSE06's bands with spin–orbit coupling, as our own script fitted them to its levels and r²SCAN's", "program": "The DFT code and BoltzTraP2 26.3.1", "known_error": "In our only tests with gaps over 1 eV in r²SCAN, on three oxides and TiCoSb, whose gaps reach 2.2 eV, it fell short of all 14 measured coefficients, typically by a third."}, "notes": ["BoltzTraP2 interpolated the bands from 120 k-points that symmetry leaves distinct, and misses further points near the edges by about 1 meV.", "Each mass is that of one parabolic band with as many holes and the same conductivity or Seebeck coefficient.", "The values without an axis are for grains of all orientations side by side. In so low a symmetry the axes are the conductivity's principal ones, which are found anew at each doping and temperature.", "While one sign of carrier conducts, the coefficient depends on how the relaxation time changes with energy, and not on its length. The second set of values has scattering in proportion to the density of states, which in doped crystals missed measurements by more, nearly always falling short, and sometimes had the wrong sign.", "The highest power factor is sought among the dopings of 10¹⁷ to 10²¹ per cm³ that give the coefficient the carriers' own sign, and leave the Fermi level within 0.5 eV of the gap.", "Doping only moves the Fermi level in the static crystal's bands, which is crude at 10²¹ per cm³. Phonon drag and polarons are left out, and whether the crystal can be so doped or so heated isn't calculated.", "The remaining notes are on the crystal's structure and ground state.", "The gap in r²SCAN+rVV10 is typically 20 to 30% too narrow, by our tests."], "structure": {"cell": {"a": 7.058, "b": 7.068, "c": 9.916, "alpha": 72.4, "beta": 74.95, "gamma": 89.86}, "sites": [["Fe", "1a", 0, 0, 0], ["Pt", "1e", 0.5, 0.5, 0], ["C", "2i", 0.0571, 0.2393, 0.4907], ["C", "2i", 0.0802, 0.6138, 0.7109], ["C", "2i", 0.0805, 0.3221, 0.3391], ["C", "2i", 0.1308, 0.7806, 0.4091], ["C", "2i", 0.1407, 0.8612, 0.2589], ["C", "2i", 0.213, 0.1738, 0.5536], ["C", "2i", 0.2677, 0.6332, 0.6109], ["C", "2i", 0.295, 0.7168, 0.4618], ["C", "2i", 0.3057, 0.6997, 0.9762], ["C", "2i", 0.3188, 0.3063, 0.9777], ["N", "2i", 0.0161, 0.0916, 0.7896], ["N", "2i", 0.188, 0.8145, 0.9733], ["N", "2i", 0.1968, 0.1073, 0.6946], ["N", "2i", 0.2033, 0.1929, 0.974], ["H", "2i", 0.0635, 0.5477, 0.8275], ["H", "2i", 0.2254, 0.3368, 0.2626], ["H", "2i", 0.2803, 0.8841, 0.176], ["H", "2i", 0.3602, 0.178, 0.4828], ["H", "2i", 0.3908, 0.5798, 0.6544], ["H", "2i", 0.439, 0.7348, 0.3838]], "relaxed_in": "r²SCAN+rVV10", "starting_structure": "a measured one from the Crystallography Open Database"}, "values": {"net_doping_per_cm3": [1e+18, 1e+19, 1e+20, 1e+21], "seebeck_coefficient_microvolt_per_K": {"300 K": [593, 397, 216, 89], "600 K": [709, 511, 316, 138], "900 K": [757, 558, 361, 169]}, "seebeck_coefficient_with_scattering_by_density_of_states_microvolt_per_K": {"300 K": [503, 306, 124, 24], "600 K": [621, 423, 230, 76], "900 K": [689, 491, 295, 118]}, "seebeck_coefficient_by_axis_microvolt_per_K": {"best conducting": {"300 K": [595, 398, 217, 88], "600 K": [709, 511, 316, 137], "900 K": [755, 557, 359, 167]}, "second": {"300 K": [599, 402, 223, 94], "600 K": [718, 520, 325, 146], "900 K": [765, 567, 369, 177]}, "third": {"300 K": [575, 378, 195, 69], "600 K": [684, 486, 292, 117], "900 K": [733, 534, 337, 146]}}, "conductivity_over_relaxation_time_1e18_per_ohm_m_s": {"300 K": [0.013, 0.13, 1.2, 8.3], "600 K": [0.0086, 0.085, 0.83, 6.6], "900 K": [0.0063, 0.063, 0.62, 5.3]}, "conductivity_over_relaxation_time_by_axis_1e18_per_ohm_m_s": {"best conducting": {"300 K": [0.018, 0.18, 1.7, 12], "600 K": [0.012, 0.12, 1.2, 9.4], "900 K": [0.0089, 0.089, 0.88, 7.5]}, "second": {"300 K": [0.015, 0.15, 1.4, 10], "600 K": [0.01, 0.1, 1.0, 8.3], "900 K": [0.0079, 0.079, 0.78, 6.8]}, "third": {"300 K": [0.0062, 0.061, 0.54, 2.9], "600 K": [0.0034, 0.033, 0.32, 2.2], "900 K": [0.0022, 0.022, 0.21, 1.7]}}, "fermi_level_below_the_valence_band_top_eV": {"300 K": [-0.11, -0.05, 0.02, 0.11], "600 K": [-0.3, -0.18, -0.06, 0.09], "900 K": [-0.51, -0.34, -0.16, 0.04]}, "conductivity_mass_in_electron_masses": {"300 K": [2.1, 2.2, 2.3, 3.4], "600 K": [3.3, 3.3, 3.4, 4.3], "900 K": [4.4, 4.4, 4.5, 5.3]}, "seebeck_mass_in_electron_masses": {"300 K": [2.2, 2.2, 2.4, 3.1], "600 K": [2.7, 2.7, 2.7, 2.7], "900 K": [2.6, 2.6, 2.6, 2.4]}, "highest_power_factor_over_relaxation_time_1e10_W_per_m_K2_s": {"300 K": 7.3, "600 K": 13, "900 K": 15}, "doping_at_that_power_factor_per_cm3": {"300 K": 5e+20, "600 K": 6e+20, "900 K": 8e+20}, "seebeck_coefficient_at_that_power_factor_microvolt_per_K": {"300 K": 121, "600 K": 172, "900 K": 188}, "gap_of_these_bands_eV": 2.79}, "ground_state": {"method": "r²SCAN+rVV10", "program": "dft", "energy_above_hull_meV_per_atom": 250, "magnetic_order": "none"}, "notes_on_the_results": {"notes": ["The bands are r²SCAN's, corrected by a fit to HSE06's own levels at 61 k-points. Near the edges the fit misses a point that is left out of it by about 20 meV, on average.", "The bands have a gap of 2.79 eV, against a gap of 1.60 eV in r²SCAN with spin–orbit coupling.", "Within 0.3 eV of their top, the valence bands have maxima at the zone-boundary point k = (0, 0, 0.5) (one valley), at the zone-boundary point k = (0.5, 0.5, 0.5) (one valley, 0.11 eV lower), at the zone-boundary point k = (0, 0, 0.5) (one valley, 0.14 eV lower), at the zone-boundary point k = (0.5, 0.5, 0.5) (one valley, 0.23 eV lower) and further off at other points. Here k is in the reciprocal axes of the conventional cell. Near the valence band's top the fit misses one of HSE06's own levels by 68 meV, so a valley there may be only the fit's, and the holes' masses and coefficients may be well off. Valleys with a barrier of under 15 meV between them count as one."]}, "run_times": {"this_property": ["r²SCAN single point, 2 runs (42 atoms): 8 s (30 k-points) and 21 s (120 k-points) on 16 vCPUs (AMD EPYC).", "r²SCAN single point with band energies, 2 runs (42 atoms, 30 k-points): 15 s (bands at 23 k-points) and 20 s (bands at 106 k-points) on 16 vCPUs (AMD EPYC).", "r²SCAN+SOC single point with band energies, 5 runs (42 atoms, 30 k-points): from 28 s (bands at 7 k-points) to 1.9 min (bands at 61 k-points) on 16 vCPUs (Intel Xeon), summing to 5.3 min.", "Gaussian-process model of a hybrid's correction to the bands, 5 runs: 1 to 2 s each on 4 vCPUs (AMD EPYC), summing to 9 s.", "HSE06+SOC single point with band energies, 5 runs (42 atoms, 12 k-points, light settings): from 2.5 min (bands at 9 k-points) to 3.5 min (bands at 12 k-points) on 32 vCPUs (Intel Xeon), summing to 15 min.", "BoltzTraP2, band interpolation and Boltzmann transport (42 atoms, 8 bands, 120 irreducible k-points): 3 s on 4 vCPUs (AMD EPYC).", "BoltzTraP2, band interpolation and search for valleys (42 atoms, 8 bands, 120 irreducible k-points): 2 s on 4 vCPUs (AMD EPYC).", "Together these used 9.9 vCPU-hours."]}}